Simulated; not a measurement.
{"formula": "In4Te3Se", "space_group": "Pmn2_1", "property": "one free layer's structure and bands, and the energy to peel it off the crystal", "method": {"name": "r²SCAN+rVV10, with HSE06 for the gap that is marked so", "program": "dft", "known_error": "In our tests its exfoliation energies lay within the wide scatter of measurements for three crystals and 35% under the one measurement for a fourth, the gaps of 11 monolayers were on average a fifth narrower than tunnelling spectra give on a substrate (which itself narrows them), and the ionisation energies of three dichalcogenides were within 0.15 eV of the usual values on a substrate, so that with the narrow gaps their affinities came out 0.4 to 0.6 eV too large, while wide-gap BN's ionisation energy was 1.5 eV too small. Those tests were all without HSE06."}, "notes": ["X lies along the layer's a, and Y along its b.", "The layer's other figures leave out spin–orbit coupling.", "The layer was relaxed with about 14 Å of vacuum between its images, keeping its symmetry, and wasn't tested for distortions or unstable vibrations. Its cell is converged to about 0.3% by its stress, with any steps made between relaxations in fixed cells.", "The space group and the ground state are the bulk crystal's, as are the sizes of the errors in the later notes, though their warnings about the method hold for the layer too."], "caution": "Some of these results are doubtful; see the notes after them.", "values": {"exfoliation_energy_meV_per_Å2": 12.0, "exfoliation_energy_meV_per_atom": 45, "exfoliation_energy_from_a_better_stacking_meV_per_Å2": 22.5, "layer_band_gap_eV": 1.14, "layer_gap_is_direct": false, "layer_least_direct_gap_eV": 1.35, "layer_valence_top_at": "X", "layer_conduction_bottom_at": "Γ", "layer_band_gap_hse06_eV": 1.48, "layer_band_gap_with_spin_orbit_eV": 1.12, "layer_ionisation_energy_eV": 5.05, "layer_electron_affinity_eV": 3.91, "layer_magnetic_order": "none", "layer_thickness_between_outermost_nuclei_Å": 6.74, "layer_strain_when_freed_percent": {"least": -0.1, "greatest": 1.1}, "layer_spacing_in_the_crystal_Å": 9.76, "shortest_contact_between_layers_Å": 3.58}, "structure": {"free_layer": {"layer_group_in_its_standard_setting": "pm2_1n", "cell": {"a": 6.981, "b": 8.668, "gamma": 90.0}, "columns": ["element", "x", "y", "height_Å"], "atoms": [["In", 0.4378, 0.2193, -3.37], ["In", 0.4378, 0.7807, -3.37], ["In", 0.9934, 0.5, -1.332], ["In", 0.0085, 0.0, -1.264], ["In", 0.5085, 0.5, 1.264], ["In", 0.4934, 0.0, 1.332], ["In", 0.9378, 0.2807, 3.37], ["In", 0.9378, 0.7193, 3.37], ["Te", 0.8928, 0.2453, -2.867], ["Te", 0.8928, 0.7547, -2.867], ["Te", 0.3976, 0.5, -1.408], ["Te", 0.8976, 0.0, 1.408], ["Te", 0.3928, 0.2547, 2.867], ["Te", 0.3928, 0.7453, 2.867], ["Se", 0.3868, 0.0, -1.166], ["Se", 0.8868, 0.5, 1.166]], "relaxed_in": "r²SCAN+rVV10"}, "bulk_crystal": {"cell": {"a": 8.678, "b": 9.759, "c": 6.907}, "sites": [["In", "2a", 0, 0.1079, 0], ["In", "2a", 0, 0.8404, 0.4834], ["In", "4b", 0.1947, 0.3444, 0.4261], ["Te", "2a", 0, 0.8322, 0.8921], ["Te", "4b", 0.2295, 0.2966, 0.8866], ["Se", "2a", 0, 0.0951, 0.3802]], "relaxed_in": "r²SCAN+rVV10", "starting_structure": "a calculated one from the Alexandria database"}}, "ground_state": {"method": "r²SCAN+rVV10", "program": "dft", "energy_above_hull_meV_per_atom": 150, "magnetic_order": "none"}, "notes_on_the_results": {"notes": ["By an estimate from runs of rigid layers, the crystal would gain 10.5 meV/Å² by sliding its layers to another stacking.", "Where the edges lie is less sure than the gap, since other valleys may come close.", "In HSE06, by the DFT code, at the same positions and without spin–orbit coupling, the layer's gap is 1.48 eV, indirect by 0.21 eV. The crystal's gap in HSE06 is 0.47 eV.", "In the DFT code's r²SCAN+rVV10, the layer's gap is 1.12 eV with spin–orbit coupling and 1.14 eV without.", "The shortest contact between the crystal's layers is In–Te, which may be partly a chemical bond, unlike those in the van der Waals crystals of our tests.", "The remaining notes are on the crystal's structure and ground state.", "In r²SCAN+rVV10, a gap as narrow as this crystal's is often half the real one, or less."]}, "run_times": {"this_property": ["r²SCAN+rVV10 single point, 42 runs (16 atoms, 80 k-points): 17 to 31 s each on 16 vCPUs (AMD EPYC), summing to 17 min.", "r²SCAN+rVV10 single point, 3 runs (16 atoms, cell with vacuum): from 30 s (9 k-points) to 59 s (20 k-points) on 4 vCPUs (AMD EPYC), summing to 2.1 min.", "r²SCAN+rVV10 relaxation in a fixed cell, 4 runs (16 atoms, 20 k-points, cell with vacuum): from 29 s (6 steps) to 33 s (8 steps) on 16 vCPUs (AMD EPYC), summing to 2.0 min.", "r²SCAN+rVV10 single point with band energies, 12 runs (16 atoms, cell with vacuum): from 18 s (8 k-points, bands at 12 k-points) to 40 s (8 k-points, bands at 39 k-points) on 16 vCPUs (AMD EPYC), summing to 5.4 min.", "HSE06 single point with band energies, 4 runs (16 atoms): from 39 s (4 k-points, bands at 3 k-points, cell with vacuum) to 71 s (36 k-points, bands at 12 k-points) on 32 vCPUs (AMD EPYC), summing to 3.9 min.", "r²SCAN+rVV10+SOC single point with band energies (16 atoms, 9 k-points, bands at 13 k-points, cell with vacuum): 62 s on 16 vCPUs (AMD EPYC).", "Together these used 9.1 vCPU-hours."]}}